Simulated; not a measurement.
{"formula": "PtIrS4", "space_group": "C2/m", "property": "Bader charges", "method": {"name": "r²SCAN+rVV10, with Bader's analysis of the density", "program": "our DFT code", "known_error": "In our tests on over 100 crystals, our DFT code's and VASP's mean charges of an element differed by 0.01 e in the median, and by about 0.3 e at most, in perchlorates, where our DFT code's match a calculation with all the electrons."}, "notes": ["A Bader charge is not an oxidation state: in a salt it's usually smaller, and in an alloy it also counts how the atoms share the space.", "Our own script averages the atoms' charges, and gives any maximum of the density on a bond between two like atoms of a non-metal or metalloid to those atoms.", "Electrons between the atoms, as in an electride, count as an atom's unless the density has a maximum there.", "The values leave out spin–orbit coupling."], "structure": {"cell": {"a": 11.392, "b": 3.543, "c": 6.159, "beta": 122.69}, "sites": [["Pt", "2a", 0, 0, 0], ["Ir", "2d", 0, 0.5, 0.5], ["S", "4i", 0.1254, 0, 0.7889], ["S", "4i", 0.3745, 0, 0.7043]], "relaxed_in": "r²SCAN+rVV10", "starting_structure": "a calculated one from the Alexandria database"}, "values": {"mean_charges_e": {"Pt": 0.5, "Ir": 0.62, "S": -0.28}, "mean_basin_volumes_Å3": {"Pt": 15.9, "Ir": 15.5, "S": 18.3}}, "ground_state": {"method": "r²SCAN+rVV10", "program": "our DFT code", "energy_above_hull_meV_per_atom": 64, "magnetic_order": "none"}, "run_times": {"this_property": ["Our DFT code, r²SCAN+rVV10 single point with Bader charges (6 atoms, 864 k-points): 8 s on 16 vCPUs (AMD EPYC)."]}}